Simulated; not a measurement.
{"material": "amorphous Ta₇₀Bi₃₀ oxide", "family": "optical oxide films and glasses", "design": {"base": "Ta", "second": "Bi", "second_percent": 30, "third": null, "third_percent": 0, "fourth": null, "fourth_percent": 0}, "nominal_atomic_percent": {"Bi": 9.38, "O": 68.75, "Ta": 21.88}, "method": "One cell of this glass, which learned potentials quenched from the melt and DFT then relaxed. One cell's values scatter about the glass's. Springs kept the hot anions from pairing. So fast a quench leaves more disorder than a real glass has, and the composition may really crystallise or unmix. VASP then calculated the cells in r²SCAN+rVV10 at one k-point, without spin. A cell counts as relaxed if no force is over 0.15 eV/Å. A learned potential proposes how the ions follow a strain or a field, and directions in which it slides are pinned. That can leave one cell's modulus a fifth too high. The moduli are Voigt's averages, an upper bound. Neighbours are counted within 1.32 times the cation's usual distance to its three nearest anions, and their means are over the cations. The mean bond length averages each kind of bond's median. The formation energy is from the elements' crystals and molecules, whose runs had their own cutoff and k-meshes, with no correction. The electrons' responses are plain r²SCAN's. The spectrum is of independent electrons on a finer mesh, with the empty bands raised by HSE06's shift. Tauc's line is fitted where α is 30,000 to 200,000 per cm, and no gap is given where it ends well below the cells' lowest transitions. The index is at 633 nm, from ε∞ in a finite field, with that spectrum's dispersion.", "check_against_measurements": {"summary": "Against measurements on dense films and bulk glasses of oxides and oxynitrides, this method's mean error, and its root-mean-square error in a change, were: density 1% low and 5% (45 cases); Young's modulus 18% low and 21% (29 cases); index 1% high and 3% (34 cases); dielectric constant κ 3% low and 37% (76 cases); Tauc gap 13% low and 23% (31 cases, and 1 with no value). Over amorphous materials of all sorts, they were 1% high and 2% for 50 bond lengths, and 1% high and 13% for 53 coordination numbers. No formation energy or thermal conductivity was compared.", "properties": {"density": {"bar": "met", "least_change_taken_as_resolved": "12%"}, "Young's modulus": {"bar": "missed, with an error in a change of 21% (23% among films), against a bar of 11% and 64% for predicting no change", "least_change_taken_as_resolved": "26%"}, "refractive index": {"bar": "missed, with an error in a change of 4.1% among films, against a bar of 3.5% and 19% for predicting no change", "least_change_taken_as_resolved": "7%"}, "dielectric constant κ": {"bar": "missed, with an error in a change of 37% (45% among films), against a bar of 15% and 90% for predicting no change", "least_change_taken_as_resolved": "57%"}, "Tauc gap": {"bar": "missed, with an error in a change of 23%, against a bar of 9% and 39% for predicting no change", "least_change_taken_as_resolved": "26%"}, "mean bond length": {"bar": "missed, with an error in a change of 2.7% among films, against a bar of 2% and 22% for predicting no change", "least_change_taken_as_resolved": "4%"}, "mean coordination number": {"bar": "missed, with an error in a change of 13% (15% among films), against a bar of 10% and 69% for predicting no change", "least_change_taken_as_resolved": "17%"}}}, "atoms_in_the_cell": {"Bi": 9, "O": 66, "Ta": 21}, "density_g_per_cm3": 7.933, "youngs_modulus_gpa": 72.626, "mean_coordination": 5.533, "mean_bond_length_angstrom": 2.04, "formation_energy_ev_per_atom": -2.652, "bulk_modulus_gpa": 49.358, "shear_modulus_gpa": 28.94, "failures": [], "structure_from_the_learned_potential": {"cubic_cell_side_angstrom": 11.35, "positions_angstrom": {"Bi": [[4.781, 2.784, 8.794], [9.474, 5.019, 7.325], [6.438, 6.184, 5.136], [7.663, 6.275, 10.577], [7.514, 9.264, 1.95], [11.292, 0.497, 1.391], [5.886, 9.65, 5.316], [2.48, 9.125, 2.763], [10.458, 8.389, 4.809]], "O": [[0.681, 9.808, 5.029], [10.155, 9.603, 0.963], [0.554, 4.581, 10.978], [11.031, 3.195, 6.176], [0.794, 7.357, 11.234], [9.342, 3.701, 8.976], [4.013, 0.905, 8.012], [7.298, 10.492, 6.608], [6.168, 3.746, 4.493], [4.773, 3.873, 2.179], [5.669, 6.29, 3.184], [7.774, 4.828, 1.459], [3.105, 5.904, 3.874], [3.434, 10.929, 5.697], [2.452, 4.918, 1.533], [2.701, 6.541, 9.177], [8.439, 6.656, 8.501], [4.977, 6.189, 0.494], [0.571, 3.839, 3.595], [5.39, 8.416, 6.938], [9.064, 7.381, 2.166], [4.195, 1.245, 10.599], [6.988, 2.291, 0.013], [9.514, 3.57, 2.893], [8.709, 2.328, 5.138], [7.515, 4.311, 6.806], [11.225, 7.081, 8.665], [0.388, 2.072, 8.557], [3.953, 6.354, 6.661], [0.561, 8.239, 2.54], [3.605, 2.101, 4.094], [2.937, 8.431, 4.673], [5.054, 1.036, 1.828], [7.175, 2.143, 2.723], [10.801, 5.694, 1.853], [1.801, 4.884, 6.286], [2.16, 2.016, 6.271], [11.115, 1.116, 3.758], [9.487, 0.376, 8.318], [9.896, 8.56, 6.889], [0.482, 6.886, 5.131], [8.162, 9.469, 8.994], [7.164, 10.862, 0.636], [9.496, 7.293, 10.807], [4.904, 2.942, 6.66], [2.836, 3.475, 8.575], [4.15, 9.858, 10.93], [5.796, 1.237, 4.985], [7.104, 1.655, 7.545], [5.394, 9.085, 1.892], [1.741, 11.27, 9.98], [10.799, 1.19, 10.593], [3.396, 9.634, 8.25], [6.245, 0.08, 9.563], [7.182, 8.192, 4.606], [5.025, 7.692, 9.638], [9.338, 1.12, 1.573], [3.349, 7.62, 1.542], [0.348, 4.568, 8.625], [8.532, 5.729, 4.429], [0.99, 10.898, 7.459], [9.636, 3.429, 0.124], [2.132, 8.018, 6.976], [0.773, 2.471, 1.179], [6.901, 8.032, 0.22], [10.804, 9.67, 9.475]], "Ta": [[1.402, 3.379, 7.338], [8.373, 2.677, 1.385], [10.826, 3.186, 10.002], [2.359, 6.519, 5.473], [7.044, 2.693, 5.914], [4.193, 5.696, 2.193], [3.922, 1.471, 5.847], [9.007, 5.506, 2.653], [9.607, 8.299, 8.692], [3.999, 7.743, 8.039], [10.539, 2.685, 4.417], [4.879, 8.147, 0.288], [2.014, 9.814, 6.315], [3.501, 11.073, 9.567], [1.017, 6.165, 9.766], [10.69, 7.874, 1.066], [0.798, 4.227, 1.755], [5.318, 2.401, 3.211], [11.262, 0.082, 9.0], [7.631, 11.236, 8.25], [5.93, 0.761, 0.13]]}}, "structure_relaxed_by_dft": {"cubic_cell_side_angstrom": 11.214, "positions_angstrom": {"Bi": [[4.767, 2.839, 8.734], [9.358, 4.967, 7.182], [6.352, 6.164, 5.107], [7.52, 6.116, 10.498], [7.614, 9.219, 2.0], [11.17, 0.43, 1.396], [5.793, 9.618, 5.113], [2.495, 9.073, 2.746], [10.32, 8.25, 4.726]], "O": [[0.712, 9.68, 4.898], [9.967, 9.436, 1.029], [0.58, 4.49, 10.822], [10.81, 3.246, 6.142], [0.846, 7.264, 11.105], [9.133, 3.666, 8.893], [3.914, 0.981, 7.883], [7.239, 10.444, 6.43], [6.044, 3.713, 4.394], [4.75, 3.799, 1.987], [5.72, 6.18, 3.078], [7.632, 4.713, 1.413], [3.176, 5.841, 3.798], [3.423, 10.803, 5.631], [2.433, 4.903, 1.497], [2.753, 6.472, 9.074], [8.286, 6.571, 8.404], [5.012, 6.166, 0.413], [0.551, 3.799, 3.572], [5.333, 8.407, 6.784], [8.929, 7.27, 2.174], [4.116, 1.4, 10.434], [6.864, 2.133, 11.189], [9.363, 3.479, 2.884], [8.575, 2.253, 5.111], [7.348, 4.298, 6.706], [11.141, 7.042, 8.536], [0.342, 2.029, 8.457], [3.997, 6.263, 6.588], [0.603, 8.11, 2.511], [3.489, 2.163, 4.02], [3.012, 8.345, 4.641], [4.942, 0.91, 1.839], [7.064, 2.05, 2.721], [10.64, 5.604, 1.827], [1.876, 4.762, 6.167], [1.987, 1.92, 6.156], [10.991, 1.055, 3.719], [9.303, 0.393, 8.254], [9.755, 8.459, 6.804], [0.512, 6.754, 5.066], [7.99, 9.342, 8.889], [7.136, 10.657, 0.5], [9.426, 7.114, 10.667], [4.776, 2.995, 6.547], [2.756, 3.458, 8.53], [4.255, 9.978, 10.923], [5.663, 1.199, 4.93], [6.887, 1.684, 7.523], [5.415, 9.055, 1.967], [1.711, 11.132, 9.886], [10.641, 1.173, 10.515], [3.336, 9.549, 8.176], [5.974, 11.202, 9.364], [7.16, 8.146, 4.485], [5.035, 7.757, 9.542], [9.181, 1.011, 1.576], [3.388, 7.568, 1.504], [0.265, 4.54, 8.479], [8.48, 5.665, 4.456], [0.914, 10.706, 7.375], [9.581, 3.389, 0.23], [2.142, 7.887, 6.895], [0.903, 2.361, 1.229], [6.92, 7.931, 0.304], [10.607, 9.543, 9.466]], "Ta": [[1.368, 3.322, 7.262], [8.2, 2.558, 1.33], [10.637, 3.149, 9.874], [2.392, 6.411, 5.395], [6.899, 2.656, 5.846], [4.212, 5.64, 2.097], [3.808, 1.51, 5.783], [8.852, 5.385, 2.653], [9.457, 8.168, 8.609], [4.01, 7.69, 7.943], [10.404, 2.63, 4.376], [4.942, 8.156, 0.34], [2.005, 9.684, 6.234], [3.483, 11.03, 9.431], [1.053, 6.086, 9.627], [10.581, 7.701, 1.061], [0.806, 4.139, 1.712], [5.195, 2.381, 3.131], [11.085, 0.057, 8.922], [7.466, 11.073, 8.133], [5.755, 0.578, 0.134]]}}, "run_times": ["melt and quench on the learned potential PET-MAD-S 1.6 (with VASP's single points, to correct its pressure), 6 runs (96 to 103 atoms): 7,512 to 8,527 s each on 4 vCPUs (AMD EPYC).", "r²SCAN+rVV10 relaxation in VASP, 6 runs (96 to 103 atoms): 617 to 2,754 s each on 16 vCPUs (AMD EPYC).", "r²SCAN response to a field in VASP, 4 runs (96 to 103 atoms): 1,991 to 4,959 s each on 16 vCPUs (AMD EPYC).", "r²SCAN response to a field in VASP (again, by damped steps, as the Born charges had missed their sum rule), with no result: 3,894 s on 16 vCPUs (Intel Xeon).", "r²SCAN+rVV10 elastic constants in VASP, 6 runs (96 to 103 atoms): 656 to 1,358 s each on 16 vCPUs (AMD EPYC, Intel Xeon).", "HSE06 levels in VASP, 4 runs (96 to 103 atoms): 254 to 402 s each on 16 vCPUs (AMD EPYC).", "r²SCAN optical spectrum in VASP, 4 runs (96 to 103 atoms): 709 to 894 s each on 16 vCPUs (AMD EPYC, Intel Xeon).", "r²SCAN response to a field in VASP (again, by damped steps, as the Born charges had missed their sum rule), 3 runs (96 to 103 atoms): 2,977 to 3,830 s each on 16 vCPUs (AMD EPYC, Intel Xeon).", "r²SCAN+rVV10 force constants in VASP, 3 runs (96 to 103 atoms): 637 to 731 s each on 16 vCPUs (AMD EPYC)."]}